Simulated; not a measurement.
{"formula": "RbCN3O6", "space_group": "P2_1/c", "property": "refractive index and optical absorption", "method": {"name": "r²SCAN by independent particles, moved to HSE06's gap, without excitons, local fields, phonons or spin–orbit coupling", "program": "dft", "known_error": "In our tests on 54 crystals with direct gaps over 1.2 eV, it missed the refractive index measured below the gap by 3% on average, while Abbe numbers were about a quarter too high, and absorption near the edge was often only half the measured."}, "notes": ["Local fields, which are strong in a molecule or a molecular ion, would lower the index most along its bonds, and can halve the birefringence, though they hardly changed a carbonate's.", "The onsets share the error of HSE06's gap. In our tests on 150 semiconductors to which it gave 1 to 4 eV, HSE06 missed the measured gap by 0.3 eV on average, and was up to about 1 eV too narrow in ionic ones.", "The remaining notes are on the crystal's structure and ground state.", "The gap in r²SCAN is typically 20 to 30% too narrow, by our tests."], "values": {"refractive_index_at_long_wavelengths": 1.79, "electronic_permittivity": 3.21, "refractive_index_at_589_nm": 1.88, "refractive_index_at_589_nm_by_polarisation": {"nearly perpendicular to the ab plane": 1.78, "along b": 1.83, "at 8° from a": 2.01}, "birefringence_at_long_wavelengths": 0.202, "birefringence_at_589_nm": 0.235, "abbe_number": 11, "onset_of_direct_absorption_at_1_per_μm_eV": 3.65, "onset_above_band_gap_eV": 0.01, "onset_of_direct_absorption_at_10_per_μm_eV": 3.65, "direct_absorption_at_589_nm_per_μm": 0, "efficiency_of_an_ideal_solar_cell_0.5_μm_thick_by_direct_absorption_percent": 0.7}, "structure": {"cell": {"a": 7.825, "b": 8.24, "c": 11.076, "beta": 124.46}, "sites": [["Rb", "4e", 0.1175, 0.113, 0.3751], ["C", "4e", 0.4036, 0.6138, 0.6216], ["N", "4e", 0.2735, 0.5312, 0.6533], ["N", "4e", 0.3207, 0.7322, 0.5127], ["N", "4e", 0.3909, 0.0612, 0.8062], ["O", "4e", 0.1295, 0.7493, 0.9357], ["O", "4e", 0.1377, 0.6075, 0.6526], ["O", "4e", 0.2951, 0.0802, 0.8636], ["O", "4e", 0.3103, -0.0035, 0.6845], ["O", "4e", 0.3039, 0.1148, 0.1805], ["O", "4e", 0.4371, 0.6846, 0.9958]], "relaxed_in": "r²SCAN", "starting_structure": "a calculated one from the Materials Cloud three-dimensional crystals database, as copied in the data set Massive Atomic Diversity"}, "ground_state": {"method": "r²SCAN", "program": "dft", "energy_above_hull_meV_per_atom": 472, "magnetic_order": "none"}, "notes_on_the_results": {"notes": ["Every transition is moved up by 1.06 eV, which makes the least direct gap 3.65 eV, as in HSE06. That is also its band gap, to within 0.02 eV.", "The transition across r²SCAN's least direct gap, at Γ, is forbidden or nearly so: its Kane energy 2|p|²/m is under 0.01 eV. The first transition at that point whose mean Kane energy is 1 eV or more lies 2.02 eV higher. But absorption is strong just above that gap, so the transition across the least direct gap doesn't describe the edge.", "The polarisations' onsets lie close together: their spread, from where one reaches 1 per μm to where all do, is 0.03 eV.", "Up to 11 eV, the mean ε₂, smoothed by 0.1 eV, has 7 peaks, of which the lowest in energy and the most prominent are 4.6 at 4.0 eV, 3.3 at 4.5 eV, 4.8 at 5.7 eV and 0.89 at 7.9 eV."]}, "run_times": {"this_property": ["HSE06 single point with band energies (44 atoms, 3×3×3 k-mesh, bands at 8 k-points): 50 s on 32 vCPUs (Intel Xeon).", "r²SCAN single point with independent-particle optics (44 atoms, 36 k-points, 256 bands, k·p interpolation between the k-points): 42 s on 16 vCPUs (Intel Xeon).", "r²SCAN single point with independent-particle optics (44 atoms, 36 k-points, 1 k-point for the optics, 68 empty bands): 13 s on 16 vCPUs (AMD EPYC).", "Together these used 41 vCPU-minutes."]}}